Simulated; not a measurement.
{"formula": "RbPuGeSe3", "space_group": "P2_1/m", "property": "effective masses", "method": {"name": "r²SCAN+rVV10 without spin–orbit coupling or phonons, as the bare bands' conductivity masses, averaged over each edge's carriers at 300 K", "program": "The DFT code and BoltzTraP2 26.3.1"}, "notes": ["A carrier's mass is the harmonic mean over directions.", "The distance to the next band is the least at one k-point, among the states within 0.1 eV of the edge.", "A density-of-states mass is that of one band with both spins which would hold as many carriers.", "The moments are held in their order, which a real crystal may have lost at 300 K. Another order, even of nearly the same energy, can halve or double a heavy mass.", "Values are capped at 50 mₑ. A heavier mass is only rough, and the interpolation's noise can make it far too light.", "In reality an actinide's 5f bands are much changed by spin–orbit coupling and by correlation, which are left out, so the figures for any edge that is made of them are only a rough guide.", "Coordinates of k are in the reciprocal axes of the conventional cell.", "The remaining notes are on the crystal's structure and ground state.", "A partly filled 5f shell has several states in r²SCAN, and a calculation can end in one that is up to 0.1 eV per atom above the lowest, with another gap and another ranking of the magnetic orders.", "r²SCAN puts the filled 5f levels of plutonium too high and the empty ones too low, so the real gap may be much wider than r²SCAN's.", "The ground state's two gaps alone don't show whether spin–orbit coupling has inverted the bands.", "With spin–orbit coupling a gap in r²SCAN+rVV10 is usually too narrow, unless the bands are inverted, so it needn't be nearer the real one than the gap without.", "r²SCAN+rVV10 can choose the wrong magnetic order, or give one to a crystal that really has none."], "caution": "Some of these results are doubtful; see the notes after them.", "values": {"electron_mass_mₑ": 0.52, "electron_masses_by_direction_mₑ": {"along b": 0.19, "along a": 2.1, "normal to the ab plane": 21}, "electron_density_of_states_mass_mₑ": 1.2, "effective_density_of_conduction_states_at_300_K_per_cm3": 3.3e+19, "conduction_bottom_at": "Γ", "distance_to_the_next_conduction_band_of_its_spin_eV": 0.22, "distance_to_the_conduction_bottom_of_the_other_spin_eV": 0.02, "hole_mass_mₑ": 5.5, "hole_masses_by_direction_mₑ": {"along b": 2.2, "along [101]": 11, "at 16° from [10−1]": "over 50"}, "hole_density_of_states_mass_mₑ": 5.8, "effective_density_of_valence_states_at_300_K_per_cm3": 3.5e+20, "valence_top_at": "zone-boundary point k = (0, 0, 0.5)", "distance_to_the_next_valence_band_of_its_spin_eV": 0.0, "distance_to_the_valence_top_of_the_other_spin_eV": 0.67}, "structure": {"cell": {"a": 8.746, "b": 4.067, "c": 11.242, "beta": 108.07}, "sites": [["Rb", "2e", 0.2428, 0.25, 0.287], ["Pu", "2e", 0.6445, 0.25, 0.1582], ["Ge", "2e", 0.1247, 0.25, 0.5574], ["Se", "2e", 0.1004, 0.25, 0.768], ["Se", "2e", 0.6014, 0.25, 0.8923], ["Se", "2e", 0.6759, 0.25, 0.4276]], "relaxed_in": "r²SCAN+rVV10", "starting_structure": "a calculated one from the Alexandria database"}, "ground_state": {"method": "r²SCAN+rVV10", "program": "dft", "energy_above_hull_meV_per_atom": 47, "magnetic_order": "ferromagnetic", "kind_of_order_is_decided_in_this_method": false}, "notes_on_the_results": {"notes": ["Holes, whose edge lies at the zone-boundary point k = (0, 0, 0.5): 2.25 mₑ along b, 11.4 along [101] and 120 at 16° from [10−1], with a harmonic mean of 5.54. Their density-of-states mass, that of one band with both spins which would hold as many carriers as all their valleys do, is 5.76 mₑ. At the edge's own wavevector, the next band of its spin lies 0.12 eV lower. Among the states within 0.1 eV of the edge, that vertical distance falls to zero. The other spin's edge lies about 0.67 eV lower.", "HSE06 puts the valence top at Γ, so the holes' masses may differ from these.", "The gap of these bands, 0.57 eV, is well under HSE06's, 1.24, so a light band's mass is probably too light.", "The remaining notes are on the crystal's structure and ground state.", "The ground state's moments on plutonium are the spins alone, without the orbital moments that spin–orbit coupling brings. The real moments on plutonium, and their order, may be quite different, or they may vanish.", "The magnetic order is undecided, since the lowest states are too close to rank with confidence.", "The gap depends on the order: in r²SCAN+rVV10 and on the same k-points, another state, with opposed spins and no net moment, has a gap that is 0.07 eV wider."], "on_the_method": {"known_error": "We have no test on magnets or on bands as narrow as its holes', whose masses depend strongly on the functional, and whose real carriers often hop as small polarons."}}, "run_times": {"this_property": ["r²SCAN+rVV10 single point with band energies, 5 runs (12 atoms, 112 k-points, spin-polarised): from 5.0 min (bands at 320 k-points) to 5.8 min (bands at 74 k-points) on 16 vCPUs (Intel Xeon), summing to 27 min.", "BoltzTraP2, band interpolation and Boltzmann transport (12 atoms, 12 bands, 570 irreducible k-points): 10 s on 4 vCPUs (AMD EPYC).", "Together these used 7.2 vCPU-hours."]}}